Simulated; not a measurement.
{"formula": "BeO", "space_group": "P6_3mc", "property": "point defect", "of": {"defect": "Ga on Be's site"}, "method": {"name": "HSE06 supercell at one k-point, with the atoms relaxed from where r²SCAN left them after a search in PBEsol, and corrected for its size, with r²SCAN's changes of energy in a larger supercell of 224 atoms", "program": "VASP 6.6.1, with our DFT code for the band gap and the permittivities, and pydefect 0.10.1 for the correction", "known_error": "Twenty donors' levels were 0.13 eV from measured ones on average, but the eight deeper than 0.1 eV were 0.3 off and the worst 1.2; those tests had no larger supercell and no relaxation in the hybrid."}, "notes": ["Charges from +1 to −3 were calculated, in a supercell of 104 atoms whose images lie 9.7 Å apart. There, at one mean-value k-point, away from Γ, VASP relaxed 17 defect structures with PBEsol, and then, with r²SCAN, the best at each charge that the defect held. A relaxation stops, often at its first step in the second functional, once it is predicted to gain under 4 meV more in the first or 8 meV in the second, and that gain is counted. One that runs out of steps may have up to 50 meV left. The size correction (after Kumagai and Oba) uses a static permittivity of 6.7 to 7.5 by axis.", "Only the nearest neighbours are listed, so longer bonds may be left out.", "The remaining notes are on the crystal's structure and ground state.", "The gap in r²SCAN is typically 20 to 30% too narrow, by our tests."], "caution": "Some of these results are doubtful; see the notes after them.", "values": {"host_band_gap_eV": 9.57, "stable_charges": [1, -1, -3], "transition_levels": [{"charges": "+1/-1", "above_valence_band_eV": 7.03, "below_conduction_band_eV": 2.54}, {"charges": "-1/-3", "above_valence_band_eV": 8.74, "below_conduction_band_eV": 0.83}]}, "structure": {"cell": {"a": 2.691, "c": 4.37}, "sites": [["Be", "2b", "1/3", "2/3", 0], ["O", "2b", "1/3", "2/3", 0.3777]], "relaxed_in": "r²SCAN", "starting_structure": "a measured one from the Crystallography Open Database"}, "ground_state": {"method": "r²SCAN", "program": "our DFT code", "energy_above_hull_meV_per_atom": 0, "magnetic_order": "none"}, "notes_on_the_results": {"notes": ["VASP then relaxed the perfect cell and five of the defect's structures in HSE06, on the same lattice. The perfect cell's atoms hardly moved. The valence-band top is the perfect cell's highest level, moved by r²SCAN's step from its k-point to the true top, and the gap of 9.6 eV is HSE06's by our DFT code.", "With r²SCAN, VASP also relaxed the states that are stable or nearly so in a larger supercell, of 224 atoms whose images lie 12.5 Å apart, and corrected them likewise. That changed their energies by −0.05 eV at +1, −0.07 eV at 0, −0.13 eV at −1, −0.26 eV at −2 and −0.77 eV at −3. HSE06 wasn't run in that cell, and its energies at those charges are given the same changes. A still larger cell might move a level by up to as much again, either way.", "As the Fermi level rises through the gap, the defect's charge goes from +1 to −1, then −3. (+1/−1) lies 7.03 eV above the valence-band top and 2.54 eV below the conduction-band bottom. It takes more than one electron at once (negative U), and there the charge 0 lies 0.18 eV higher. (−1/−3) lies 8.74 eV above the valence-band top and 0.83 eV below the conduction-band bottom. It takes more than one electron at once (negative U), and there the charge −2 lies 0.31 eV higher.", "Counting from the valence-band top, the study from r²SCAN's energies, in the same gap, has (+1/−1) at 7.07 eV; (−1/−3) at 8.83 eV.", "At a charge of +1, it has 4 O at 1.81 Å, where Be had 4 O at 1.64 Å. At a charge of −1, it has 4 O at 2.02 to 2.31 Å, where Be had 4 O at 1.64 Å, and one O atom has moved 0.8 Å away from the defect's site. At a charge of −3, it has 4 O at 2.05 to 2.47 Å and 4 Be at 2.18 to 2.47 Å, where Be had 4 O at 1.64 Å, and lies 0.4 Å off the site, and one O atom has moved 0.7 Å away from the defect's site.", "The defect's own relaxation in HSE06 gained 0.00 eV at +1, 0.00 eV at 0, 0.01 eV at −1, 0.02 eV at −2 and 0.10 eV at −3.", "The following capture's numbers are only for information, and aren't settled, since one of its two states isn't counted as stable. At a charge of −1 the defect can capture a hole from the valence-band top, which frees 6.85 eV. The atoms then move, by 2.2 amu^½ Å in mass-weighted distance, and give 1.82 eV to phonons, so the emission peaks at 5.03 eV. Of that relaxation, 0.43 eV is the correction for the cell's size, mostly for the ions' polarisation beyond it. The motion and its forces are only those within the cell. By the forces that set off that motion, the phonons' mean energy is 81 meV, and so the Huang–Rhys factor is 22. That makes the band 0.90 eV wide at half its height in the cold, and 0.94 eV at 300 K. The two states' parabolas cross 3.5 eV up, which is the classical barrier to capture without light. Any error in HSE06's gap passes into these energies. This capture is at the level (0/−1), 6.85 eV above the valence-band top and 2.72 eV below the conduction-band bottom. That isn't among the levels above, since the state at a charge of 0 misses being stable by 0.18 eV where it comes nearest. In that state, with one unpaired electron and 42% of the atoms' spin on one Ga, it has 4 O at 1.93 to 1.98 Å, where Be had 4 O at 1.64 Å.", "HSE06 often makes so wide a gap too narrow, by a few tenths of an eV or, in the widest, by over 2 eV, so levels may lie further from one edge or both than is given, and one just inside the true gap may be missed."]}, "run_times": {"this_property": ["Our DFT code, r²SCAN single point (4 atoms, 486 k-points): 7 s on 4 vCPUs (Intel Xeon Platinum 8259CL).", "Our DFT code, HSE06 single point (4 atoms, 245 k-points): 2 s on 16 vCPUs (AMD EPYC).", "Our DFT code, r²SCAN single point with band energies (4 atoms, 847 k-points, bands at 4 k-points): 4 s on 4 vCPUs (AMD EPYC).", "Our DFT code, r²SCAN DFPT Γ-point phonons, permittivity and Born charges with their ground state (4 atoms, 486 k-points, 486-point k-mesh for the density and further k-points of its own for the field's response): 9 s on 4 vCPUs (AMD EPYC).", "pydefect, finite-size charge corrections, 27 runs: 2 to 3 s each on 4 vCPUs, summing to 60 s.", "Its runs, timed or not, include those on the perfect crystal, and the semilocal search for the defect's structures."]}}